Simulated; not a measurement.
{"material": "amorphous SiO₂/largely crystalline HfO₂ with an oxide layer of 75% Sc and 25% Nb", "family": "dipole layers between amorphous silica and largely crystalline hafnia", "design": {"dopant": "Sc", "codopant": "Nb", "share": 25}, "added_cations_1e14_per_cm2": {"Nb": 1.81, "Sc": 5.44}, "method": "Learned potentials made this structure. NEP89 quenched the two films, and PET-MAD relaxed them, and then, with every mass set to 25 u, melted the middle of the stack at 5000 K, held it at 3200 K for 4.5 ps, cooled it to 1400 K in 9 ps and then to 100 K, and relaxed it. r²SCAN at 500 eV (PAW, Γ point, dipole correction) then relaxed it for up to 12 steps, towards 0.12 eV/Å. Atoms tagged 0 stayed where the potentials put them, and those tagged 2 moved as one body. The undoped stacks' and crystalline oxides' values were calculated beforehand in the DFT code, with the same PAW files. A threshold shift is the vacuum step of a blank, which is the same stack with a layer of HfO₂, less this stack's.", "check_against_measurements": "This method missed its check: for six elements, differences between mean shifts were 0.32 V off, where 0.25 was allowed and predicting no change gives 0.44. That supports a large change's direction, and not its size. The other quantities are unchecked. No measured shift was compared for Nb. Measured with Sc alone, in other stacks: −0.05 V for a whole film of its oxide, with fixed charge taken out (Adachi et al., ECS Transactions 11(4), 157, 2007).", "limits": "There is no silicon channel, gate metal or fixed charge, and the layer was put at the interface by hand. The potentials have no explicit long-range electrostatics. PET-MAD's energies favour large dipoles more than r²SCAN's do, so it probably exaggerates differences between layers. The slab's free faces can set its gap. The melt's height is fixed by an assumed volume for each oxide, which the added thickness mostly repeats.", "note": "This is one small glass. Its step scatters from glass to glass by 0.6 to 1.2 V, depending on the layer, so only the mean of many is a prediction. A state's shares are as the DFT code divides it among the atoms, and another division would give other shares.", "zero_of_the_shifts": "The blank only adds HfO₂ to HfO₂, which should shift nothing, yet its vacuum step lies 0.26 ± 0.05 V from that of the stack with no layer, for an unknown cause. So the zero of these shifts is unsure by about that much, and those from the blank were mostly more negative than the measured ones. This layer's mean shift is negative from the blank and positive from the stack with no layer, so the calculation doesn't show which way it moves a threshold.", "threshold_shift_of_all_cells_V": {"mean": -0.209, "standard_error": 0.058, "cells": 128, "mean_from_the_stack_with_no_layer": 0.055}, "r2SCAN": {"vacuum_step_hafnia_less_silica_eV": -0.869, "slab_gap_eV": 3.38, "highest_filled_state_shares": {"O": 0.95, "Si": 0.0, "Hf": 0.05, "Sc": 0.0, "Nb": 0.0}, "lowest_empty_state_shares": {"O": 0.32, "Si": 0.01, "Hf": 0.05, "Sc": 0.06, "Nb": 0.57}, "threshold_shift_V": -0.989, "largest_force_left_eV_per_angstrom": 0.303, "dopants": {"Nb": {"effective_coordination_number": 4.41, "oxygen_bond_angstrom": 1.919, "share_of_its_oxygens_on_Si": 0.22, "share_of_its_oxygens_on_Hf": 0.33}, "Sc": {"effective_coordination_number": 4.91, "oxygen_bond_angstrom": 2.057, "share_of_its_oxygens_on_Si": 0.2, "share_of_its_oxygens_on_Hf": 0.64}}, "Si_O_Si_bridges": 44, "oxygens_on_one_Si": 8, "O_O_bonds": 0}, "structure_from_the_learned_potentials": {"cell_angstrom": [10.5, 10.5, 29.0], "elements": "O O Si O Si O O O O O Si Si O O O O O O O Si O O Si O O O O O Si O O O O Si O Si O Si O O Si O O O Si O O O Si O Si Si Si Si Si O O O O O O O O O Si Si Si Si O Si O Si Hf O O O Hf Hf O O O O O O Hf Hf O O O O O O O O O O O O O O O Hf Hf O O Hf Hf O O Hf Hf O O O Hf O O Hf Hf Hf O Hf O O O O O Hf O O Hf Hf O Hf O O O O Hf Hf O O Hf Hf Sc O O O O O O O O Nb O O Sc O O Sc Sc O O Sc Nb Sc", "tags": "0001001101111000001110110011010100000101011001001011111111001111100000001122122121212221211112212222221121111222212211221121211222112111121211121111111111111111111111", "positions_angstrom": [[3.497, 2.172, 6.357], [4.709, 10.22, 8.684], [0.591, 2.062, 8.719], [7.452, 2.586, 9.21], [2.102, 1.363, 6.367], [1.678, 7.81, 5.259], [1.104, 1.804, 10.28], [3.168, 3.188, 10.768], [9.574, 1.588, 8.375], [8.617, 0.8, 10.706], [6.082, 3.382, 9.324], [0.926, 6.558, 11.161], [5.856, 3.567, 10.936], [1.025, 2.388, 5.701], [9.637, 4.157, 6.45], [4.038, 8.484, 5.911], [7.383, 0.137, 8.326], [5.687, 0.768, 6.517], [5.93, 7.09, 10.416], [3.234, 4.683, 11.332], [9.993, 6.245, 10.468], [10.448, 8.305, 8.992], [4.54, 9.948, 10.251], [7.242, 8.236, 12.466], [1.365, 6.654, 7.639], [8.922, 6.267, 8.07], [8.15, 8.13, 9.954], [1.86, 7.365, 10.056], [2.509, 8.99, 6.017], [10.351, 0.865, 12.75], [2.26, 10.498, 5.492], [3.611, 0.59, 10.888], [4.19, 7.248, 8.288], [8.236, 1.189, 9.194], [9.948, 6.637, 5.724], [6.011, 10.142, 7.658], [7.526, 5.428, 6.03], [4.399, 7.109, 9.891], [5.747, 3.474, 6.432], [7.776, 0.296, 13.096], [4.978, 2.168, 6.971], [1.738, 5.221, 11.598], [7.76, 8.082, 17.31], [4.911, 2.234, 8.614], [9.001, 5.64, 6.578], [3.87, 8.512, 10.559], [5.216, 6.1, 6.392], [1.629, 1.094, 7.915], [8.218, 3.804, 13.791], [0.963, 3.523, 8.078], [7.138, 9.408, 13.586], [9.314, 7.205, 9.328], [5.605, 3.81, 12.552], [2.492, 1.78, 11.183], [6.869, 8.31, 10.904], [3.871, 5.632, 10.204], [4.24, 4.702, 12.616], [10.373, 9.835, 17.809], [6.573, 4.87, 8.484], [2.074, 9.091, 7.57], [5.395, 2.525, 13.576], [6.077, 9.762, 10.799], [6.882, 4.586, 13.247], [2.481, 1.661, 12.812], [8.879, 1.164, 12.276], [6.244, 4.941, 6.877], [4.938, 7.596, 6.919], [1.471, 7.997, 8.565], [6.199, 8.6, 7.192], [1.042, 6.544, 6.04], [1.518, 5.007, 5.757], [0.704, 3.779, 6.476], [9.997, 9.017, 19.675], [0.917, 2.667, 19.71], [6.263, 6.556, 21.926], [9.763, 4.033, 21.736], [6.189, 3.983, 19.576], [8.012, 5.441, 22.218], [8.008, 9.32, 23.672], [1.755, 5.101, 14.702], [6.262, 4.032, 21.734], [7.985, 5.213, 20.087], [2.762, 6.556, 21.928], [2.355, 7.742, 14.809], [4.512, 5.442, 22.218], [1.011, 0.193, 22.204], [8.015, 6.881, 23.738], [8.4, 10.353, 19.862], [9.761, 1.313, 21.918], [0.869, 2.449, 15.753], [4.837, 1.203, 15.974], [0.646, 4.84, 17.071], [4.402, 7.838, 19.61], [4.51, 9.321, 23.676], [4.512, 6.88, 23.741], [0.982, 5.16, 19.998], [6.259, 9.284, 21.722], [4.51, 4.067, 23.687], [9.762, 6.559, 21.916], [4.51, 1.625, 23.733], [9.762, 9.287, 21.72], [6.263, 8.031, 23.308], [1.024, 6.425, 18.433], [4.15, 0.148, 20.036], [2.762, 9.282, 21.722], [5.789, 2.905, 15.79], [9.543, 3.68, 19.605], [4.53, 2.706, 19.69], [2.886, 5.166, 18.086], [1.011, 5.441, 22.217], [9.762, 8.029, 23.303], [1.013, 4.067, 23.689], [1.011, 1.625, 23.735], [2.466, 7.685, 17.748], [2.762, 8.03, 23.309], [2.761, 1.308, 21.916], [9.47, 4.643, 14.408], [4.445, 1.168, 18.333], [9.762, 2.775, 23.316], [6.261, 2.774, 23.314], [7.868, 2.617, 19.818], [1.029, 1.195, 18.309], [8.01, 4.067, 23.69], [6.113, 5.491, 18.112], [2.76, 4.032, 21.733], [4.811, 8.069, 16.711], [8.8, 4.537, 17.812], [4.51, 0.192, 22.202], [1.007, 6.88, 23.738], [6.261, 1.308, 21.92], [7.765, 1.031, 18.4], [2.772, 3.805, 19.642], [8.011, 1.625, 23.736], [2.887, 9.077, 19.614], [1.022, 0.009, 19.99], [2.68, 2.455, 17.912], [9.688, 7.203, 18.787], [1.01, 9.32, 23.675], [9.761, 3.638, 16.248], [8.011, 0.195, 22.203], [4.47, 5.165, 20.079], [7.826, 3.073, 15.255], [4.402, 6.595, 18.167], [2.762, 2.774, 23.312], [6.424, 9.287, 16.467], [6.048, 10.462, 18.13], [10.31, 7.358, 15.891], [0.004, 10.009, 15.112], [7.906, 8.793, 14.871], [0.629, 7.242, 12.614], [4.361, 4.148, 15.948], [2.739, 10.466, 14.872], [6.242, 2.586, 17.805], [9.395, 9.131, 16.191], [9.667, 2.129, 17.909], [5.649, 9.733, 14.176], [4.283, 0.745, 13.994], [8.55, 2.74, 12.62], [2.776, 10.36, 17.865], [1.105, 1.012, 14.228], [3.052, 8.964, 16.214], [8.133, 0.155, 16.614], [1.226, 7.923, 19.947], [2.412, 3.976, 16.296], [0.948, 6.699, 14.447], [7.961, 6.322, 18.252]]}, "structure_after_r2SCAN": {"cell_angstrom": [10.5, 10.5, 29.0], "elements": "O O Si O Si O O O O O Si Si O O O O O O O Si O O Si O O O O O Si O O O O Si O Si O Si O O Si O O O Si O O O Si O Si Si Si Si Si O O O O O O O O O Si Si Si Si O Si O Si Hf O O O Hf Hf O O O O O O Hf Hf O O O O O O O O O O O O O O O Hf Hf O O Hf Hf O O Hf Hf O O O Hf O O Hf Hf Hf O Hf O O O O O Hf O O Hf Hf O Hf O O O O Hf Hf O O Hf Hf Sc O O O O O O O O Nb O O Sc O O Sc Sc O O Sc Nb Sc", "tags": "0001001101111000001110110011010100000101011001001011111111001111100000001122122121212221211112212222221121111222212211221121211222112111121211121111111111111111111111", "positions_angstrom": [[3.497, 2.172, 6.357], [4.709, 10.22, 8.684], [0.591, 2.062, 8.719], [7.451, 2.583, 9.217], [2.102, 1.363, 6.367], [1.678, 7.81, 5.259], [1.085, 1.791, 10.273], [3.188, 3.15, 10.695], [9.574, 1.588, 8.375], [8.594, 0.754, 10.685], [6.084, 3.388, 9.283], [0.853, 6.508, 11.146], [5.823, 3.643, 10.855], [1.025, 2.388, 5.701], [9.637, 4.157, 6.45], [4.038, 8.484, 5.911], [7.383, 0.137, 8.326], [5.687, 0.768, 6.517], [5.896, 7.089, 10.405], [3.156, 4.665, 11.218], [9.887, 6.295, 10.481], [10.448, 8.305, 8.992], [4.505, 9.943, 10.242], [7.28, 8.27, 12.349], [1.365, 6.654, 7.639], [8.922, 6.267, 8.07], [8.081, 8.178, 9.813], [1.81, 7.368, 10.083], [2.509, 8.99, 6.017], [10.283, 1.034, 12.7], [2.26, 10.498, 5.492], [3.59, 0.574, 10.923], [4.19, 7.248, 8.288], [8.236, 1.189, 9.194], [9.948, 6.637, 5.724], [6.011, 10.142, 7.658], [7.526, 5.428, 6.03], [4.367, 7.101, 9.885], [5.747, 3.474, 6.432], [7.747, 0.358, 13.067], [4.978, 2.168, 6.971], [1.62, 5.096, 11.36], [7.594, 8.054, 17.071], [4.911, 2.234, 8.614], [9.001, 5.64, 6.578], [3.834, 8.509, 10.538], [5.216, 6.1, 6.392], [1.629, 1.094, 7.915], [8.137, 3.905, 13.598], [0.963, 3.523, 8.078], [7.107, 9.442, 13.455], [9.284, 7.238, 9.302], [5.531, 3.906, 12.432], [2.47, 1.787, 11.162], [6.845, 8.327, 10.816], [3.821, 5.623, 10.118], [4.154, 4.766, 12.505], [10.231, 9.878, 17.522], [6.573, 4.87, 8.484], [2.074, 9.091, 7.57], [5.358, 2.583, 13.386], [6.039, 9.772, 10.78], [6.789, 4.708, 13.138], [2.429, 1.715, 12.783], [8.803, 1.238, 12.219], [6.244, 4.941, 6.877], [4.938, 7.596, 6.919], [1.471, 7.997, 8.565], [6.199, 8.6, 7.192], [1.042, 6.544, 6.04], [1.518, 5.007, 5.757], [0.704, 3.779, 6.476], [9.799, 9.084, 19.389], [0.732, 2.685, 19.366], [6.038, 6.618, 21.594], [9.538, 4.095, 21.404], [5.994, 3.99, 19.276], [7.788, 5.502, 21.886], [7.783, 9.381, 23.34], [1.764, 4.681, 14.162], [6.038, 4.093, 21.402], [7.779, 5.228, 19.766], [2.537, 6.617, 21.596], [2.198, 7.214, 14.88], [4.287, 5.503, 21.886], [0.786, 0.255, 21.872], [7.79, 6.942, 23.406], [8.165, 10.402, 19.538], [9.536, 1.374, 21.586], [0.724, 2.235, 15.676], [4.443, 1.491, 15.666], [0.631, 4.952, 16.342], [4.226, 7.874, 19.303], [4.285, 9.382, 23.344], [4.287, 6.942, 23.409], [0.71, 5.182, 19.589], [6.034, 9.346, 21.391], [4.285, 4.128, 23.355], [9.537, 6.62, 21.584], [4.285, 1.687, 23.401], [9.538, 9.348, 21.389], [6.038, 8.092, 22.977], [0.726, 6.51, 18.02], [3.946, 0.186, 19.702], [2.537, 9.343, 21.39], [5.648, 3.039, 15.524], [9.38, 3.689, 19.35], [4.33, 2.752, 19.362], [2.646, 5.17, 17.751], [0.786, 5.503, 21.885], [9.538, 8.09, 22.971], [0.788, 4.129, 23.357], [0.786, 1.686, 23.403], [2.305, 7.699, 17.533], [2.537, 8.092, 22.977], [2.536, 1.369, 21.585], [9.424, 4.721, 14.169], [4.222, 1.199, 18.012], [9.537, 2.836, 22.984], [6.037, 2.835, 22.983], [7.657, 2.661, 19.493], [0.848, 1.219, 17.945], [7.786, 4.128, 23.359], [5.962, 5.485, 17.817], [2.535, 4.093, 21.401], [4.656, 8.007, 16.43], [8.959, 4.674, 17.553], [4.285, 0.253, 21.87], [0.782, 6.941, 23.406], [6.036, 1.37, 21.588], [7.558, 1.056, 18.062], [2.553, 3.85, 19.314], [7.786, 1.686, 23.405], [2.692, 9.087, 19.283], [0.826, 0.058, 19.676], [2.51, 2.499, 17.619], [9.438, 7.263, 18.623], [0.786, 9.381, 23.343], [9.676, 3.569, 16.015], [7.787, 0.256, 21.871], [4.247, 5.218, 19.739], [7.765, 3.167, 15.06], [4.204, 6.563, 17.91], [2.537, 2.835, 22.98], [6.284, 9.211, 16.217], [5.815, 10.522, 17.711], [10.224, 7.261, 16.001], [-0.038, 9.762, 14.827], [7.846, 8.708, 14.685], [0.594, 7.016, 12.668], [4.33, 4.376, 15.719], [2.712, 10.215, 14.495], [6.087, 2.624, 17.485], [9.307, 9.02, 15.983], [9.443, 2.156, 17.628], [5.626, 9.784, 14.05], [4.186, 0.763, 13.779], [8.406, 2.818, 12.437], [2.589, 10.375, 17.505], [1.044, 0.852, 14.126], [2.881, 8.792, 15.903], [8.021, 0.1, 16.358], [1.013, 7.952, 19.593], [2.412, 3.91, 15.978], [0.794, 6.189, 14.434], [7.808, 6.315, 17.979]]}, "run_times": ["melt and quench of 2 cells with the learned potential PET-MAD, 64 runs (166 atoms): 2,977 to 4,756 s each on 4 vCPUs (AMD EPYC, Intel Xeon).", "r²SCAN relaxation, 128 runs (166 atoms): 106 to 1,069 s each on 16 vCPUs (AMD EPYC, Intel Xeon).", "HSE06 single point, 4 runs (166 atoms): 467 to 502 s each on 16 vCPUs (AMD EPYC)."]}